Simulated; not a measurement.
{"formula": "NaCaHgF6", "space_group": "P4_2nm", "property": "Bader charges", "method": {"name": "r²SCAN, with Bader's analysis of the density", "program": "our DFT code", "known_error": "In our tests on over 100 crystals, our DFT code's and VASP's mean charges of an element differed by 0.01 e in the median, and by about 0.3 e at most, in perchlorates, where our DFT code's match a calculation with all the electrons."}, "notes": ["Sites are numbered by element in the order of the structure's list, and are given only where an element's atoms differ by 0.05 e or more.", "A Bader charge is not an oxidation state: in a salt it's usually smaller, and in an alloy it also counts how the atoms share the space.", "Our own script averages the atoms' charges, and gives any maximum of the density on a bond between two like atoms of a non-metal or metalloid to those atoms.", "The values leave out spin–orbit coupling.", "The remaining notes are on the crystal's structure and ground state.", "r²SCAN can choose the wrong magnetic order, or give one to a crystal that really has none."], "caution": "The crystal's structure or ground state is in some doubt; see the notes after the results.", "structure": {"cell": {"a": 5.046, "c": 10.837}, "sites": [["Na", "2a", 0, 0, 0], ["Ca", "2a", 0, 0, 0.3421], ["Hg", "2a", 0, 0, 0.67], ["F", "4c", 0.1908, 0.1908, 0.5062], ["F", "4c", 0.1922, 0.1922, 0.8317], ["F", "4c", 0.2092, 0.2092, 0.1734]], "relaxed_in": "r²SCAN", "starting_structure": "a calculated one from the Alexandria database"}, "values": {"mean_charges_e": {"Na": 0.91, "Ca": 1.69, "Hg": 1.63, "F": -0.7}, "charges_of_unlike_sites_e": {"F1": -0.74, "F2": -0.74, "F3": -0.64}, "mean_basin_volumes_Å3": {"Na": 8.2, "Ca": 12.1, "Hg": 16.2, "F": 16.9}}, "ground_state": {"method": "r²SCAN", "program": "our DFT code", "energy_above_hull_meV_per_atom": 98, "magnetic_order": "antiferromagnetic"}, "notes_on_the_results": {"notes": ["The remaining notes are on the crystal's structure and ground state.", "The ground state's band edges weren't searched for again with spin–orbit coupling, so its gap with that may be too wide.", "In r²SCAN, a gap as narrow as this crystal's is often half the real one, or less."]}, "run_times": {"this_property": ["Our DFT code, r²SCAN single point with Bader charges (36 atoms, 72 k-points, spin-polarised): 2.8 min on 16 vCPUs (Intel Xeon)."]}}